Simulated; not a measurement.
{"formula": "NaMgVCl6", "space_group": "P-31c", "property": "Bader charges", "method": {"name": "r²SCAN+U (U = 1 eV on V), with Bader's analysis of the density", "program": "our DFT code", "known_error": "In our tests on over 100 crystals, our DFT code's and VASP's mean charges of an element differed by 0.01 e in the median, and by about 0.3 e at most, in perchlorates, where our DFT code's match a calculation with all the electrons."}, "notes": ["A Bader charge is not an oxidation state: in a salt it's usually smaller, and in an alloy it also counts how the atoms share the space.", "Our own script averages the atoms' charges, and gives any maximum of the density on a bond between two like atoms of a non-metal or metalloid to those atoms.", "The remaining notes are on the crystal's structure and ground state.", "In our tests on five chlorides and bromides, the gap in r²SCAN with a U was up to 1.5 eV too narrow.", "r²SCAN+U can choose the wrong magnetic order, or give one to a crystal that really has none."], "caution": "The crystal's structure or ground state is in some doubt; see the notes after the results.", "values": {"mean_charges_e": {"Na": 0.9, "Mg": 1.74, "V": 1.8, "Cl": -0.74}, "mean_basin_volumes_Å3": {"Na": 9.6, "Mg": 5.5, "V": 9.3, "Cl": 30.8}}, "structure": {"cell": {"a": 6.315, "c": 12.161}, "sites": [["Na", "2b", 0, 0, 0], ["Mg", "2c", "1/3", "2/3", 0.25], ["V", "2d", "2/3", "1/3", 0.25], ["Cl", "12i", 0.012, 0.3639, 0.6377]], "relaxed_in": "r²SCAN+U (U = 1 eV on V)", "starting_structure": "a calculated one from the Alexandria database"}, "ground_state": {"method": "r²SCAN+U", "program": "our DFT code", "energy_above_hull_meV_per_atom": 0, "magnetic_order": "ferromagnetic", "kind_of_order_is_decided_in_this_method": false}, "notes_on_the_results": {"notes": ["The remaining notes are on the crystal's structure and ground state.", "The magnetic order is undecided, since the lowest states are too close to rank with confidence.", "The gap depends on the order: in r²SCAN+U and on the same k-points, another state, with opposed spins and no net moment, has a gap that is 0.17 eV wider."]}, "run_times": {"this_property": ["Our DFT code, r²SCAN+U single point with Bader charges (18 atoms, 108 k-points, spin-polarised): 20 s on 16 vCPUs (Intel Xeon)."]}}